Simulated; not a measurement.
{"formula": "SrHg2O2Cl2", "space_group": "P2_1/c", "property": "phonon spectrum", "method": {"name": "harmonic phonons by finite displacements in r²SCAN", "program": "The DFT code for the forces and phonopy 4.13 for the interpolation, with our own scripts for the force constants and sums", "known_error": "In our tests of r²SCAN on insulators without moments, the highest optical frequency at Γ, without any longitudinal shift, was typically 1.3% from the measured one (91 crystals) and the entropy at 298 K 1.2% (62), with nine in ten within about 6 and 4%, but one soft polar mode was 30% too low."}, "notes": ["The force constants are from frozen waves at 8 distinct wavevectors, on a superlattice that is at least 14 Å across.", "The LO–TO splitting is from Born charges and ε∞ found by perturbation theory with r²SCAN.", "The optical frequencies at Γ are without the shift of the longitudinal modes.", "The sums over the modes are given whether or not the crystal survives to each temperature, and leave out anharmonicity and thermal expansion.", "An instability between the calculated wavevectors could be missed, as could a weak one to a uniform strain.", "The Debye temperature is that of a Debye spectrum with the same mean frequency, and can lie far from the usual one, which rests on the sound waves.", "The dispersion's lines are in the reciprocal axes of the conventional cell, and run from Γ up to the wave that doubles the primitive cell. A point with * is interpolated, which is least sure for the lowest branches, and can make a real mode imaginary. At ζ = 0 the longitudinal modes have their shift for that direction.", "Wavevectors q are in the reciprocal axes of the conventional cell.", "The values leave out spin–orbit coupling.", "The remaining notes are on the crystal's structure and ground state.", "The gap in r²SCAN is typically 20 to 30% too narrow, by our tests."], "values": {"has_imaginary_modes": false, "highest_frequency_cm-1": 578, "optical_frequencies_at_gamma_cm-1": [40, 44, 46, 47, 49, 50, 52, 58, 58, 60, 61, 62, 62, 71, 73, 74, 79, 81, 86, 87, 91, 91, 92, 93, 94, 97, 104, 106, 108, 110, 110, 118, 119, 119, 124, 125, 128, 130, 132, 132, 135, 138, 140, 146, 149, 150, 150, 156, 159, 165, 172, 175, 179, 181, 186, 186, 194, 242, 242, 244, 274, 274, 285, 295, 301, 410, 435, 445, 457, 473, 478, 486, 488, 495, 499, 507, 532, 544, 546, 556, 565], "highest_longitudinal_frequency_at_gamma_cm-1": 578, "frequencies_at_zone_boundary_cm-1": {"q = (0, 0, 1/2)": [27, 27, 28, 28, 40, 40, 50, 50, 53, 53, 56, 56, 60, 60, 61, 61, 71, 71, 75, 75, 84, 84, 88, 88, 91, 91, 97, 97, 99, 99, 104, 104, 112, 112, 118, 118, 121, 121, 128, 128, 131, 131, 139, 139, 141, 141, 143, 143, 155, 155, 160, 160, 175, 175, 179, 179, 187, 187, 191, 191, 240, 240, 259, 259, 284, 284, 299, 299, 420, 420, 456, 456, 476, 476, 490, 490, 495, 495, 529, 529, 550, 550, 561, 561], "q = (1/2, 0, 1/2)": [32, 32, 36, 36, 44, 44, 48, 48, 52, 52, 54, 54, 57, 57, 62, 62, 77, 77, 79, 79, 80, 80, 82, 82, 90, 90, 96, 96, 101, 101, 104, 104, 106, 106, 120, 120, 124, 124, 127, 127, 132, 132, 134, 134, 144, 144, 148, 148, 151, 151, 160, 160, 167, 167, 178, 178, 189, 189, 193, 193, 252, 252, 257, 257, 273, 273, 304, 304, 422, 422, 451, 451, 481, 481, 487, 487, 497, 497, 520, 520, 547, 547, 573, 573], "q = (1/2, 0, 0)": [32, 34, 38, 38, 40, 43, 45, 47, 48, 52, 53, 56, 58, 59, 60, 64, 74, 77, 78, 79, 84, 84, 88, 89, 90, 91, 93, 96, 101, 101, 103, 106, 106, 107, 113, 118, 123, 123, 126, 130, 132, 133, 133, 137, 139, 139, 143, 145, 154, 156, 157, 158, 170, 174, 175, 180, 186, 190, 191, 193, 246, 251, 254, 267, 273, 275, 293, 310, 418, 436, 438, 458, 476, 480, 482, 492, 503, 504, 517, 519, 543, 558, 560, 571], "q = (1/2, 1/2, 1/2)": [34, 34, 38, 38, 42, 42, 45, 45, 52, 52, 55, 55, 62, 62, 63, 63, 72, 72, 74, 74, 81, 81, 86, 86, 92, 92, 94, 94, 102, 102, 103, 103, 115, 115, 116, 116, 124, 124, 127, 127, 131, 131, 135, 135, 140, 140, 147, 147, 154, 154, 155, 155, 171, 171, 179, 179, 187, 187, 194, 194, 251, 251, 257, 257, 281, 281, 305, 305, 424, 424, 446, 446, 482, 482, 485, 485, 512, 512, 512, 512, 550, 550, 562, 562], "q = (0, 1/2, 0)": [36, 36, 39, 39, 41, 41, 48, 48, 53, 53, 58, 58, 60, 60, 63, 63, 75, 75, 77, 77, 83, 83, 88, 88, 90, 90, 96, 96, 100, 100, 103, 103, 112, 112, 117, 117, 121, 121, 123, 123, 129, 129, 135, 135, 141, 141, 150, 150, 154, 154, 158, 158, 166, 166, 180, 180, 191, 191, 197, 197, 243, 243, 259, 259, 295, 295, 300, 300, 420, 420, 451, 451, 479, 479, 487, 487, 504, 504, 512, 512, 556, 556, 560, 560], "q = (0, 1/2, 1/2)": [36, 36, 42, 42, 43, 43, 48, 48, 54, 54, 55, 55, 62, 62, 63, 63, 73, 73, 79, 79, 80, 80, 86, 86, 90, 90, 94, 94, 103, 103, 104, 104, 108, 108, 118, 118, 122, 122, 124, 124, 130, 130, 133, 133, 144, 144, 147, 147, 153, 153, 158, 158, 165, 165, 180, 180, 195, 195, 196, 196, 243, 243, 261, 261, 295, 295, 296, 296, 421, 421, 450, 450, 480, 480, 484, 484, 502, 502, 521, 521, 551, 551, 561, 561], "q = (1/2, 1/2, 0)": [37, 37, 38, 38, 41, 41, 45, 45, 50, 50, 60, 60, 61, 61, 63, 63, 73, 73, 76, 76, 79, 79, 87, 87, 92, 92, 96, 96, 99, 99, 103, 103, 112, 112, 116, 116, 123, 123, 127, 127, 129, 129, 135, 135, 142, 142, 149, 149, 154, 154, 156, 156, 168, 168, 182, 182, 186, 186, 196, 196, 250, 250, 260, 260, 277, 277, 306, 306, 424, 424, 448, 448, 478, 478, 488, 488, 500, 500, 524, 524, 549, 549, 560, 560]}, "dispersion_cm-1": {"(ζ, 0, 0)": {"ζ = 0": [0, 0, 0, 40, 44, 46, 47, 49, 50, 52, 58, 58, 60, 61, 61, 62, 73, 74, 74, 79, 82, 86, 87, 91, 92, 93, 94, 95, 97, 105, 106, 108, 110, 110, 118, 119, 119, 125, 128, 129, 129, 132, 132, 136, 138, 140, 145, 151, 151, 151, 159, 165, 172, 175, 175, 179, 181, 187, 192, 194, 243, 243, 252, 274, 274, 285, 295, 301, 410, 435, 446, 457, 478, 481, 486, 488, 495, 499, 518, 532, 546, 556, 564, 565], "ζ = 1/4*": [19, 22, 33, 39, 42, 48, 48, 50, 50, 51, 55, 56, 58, 59, 61, 62, 71, 75, 76, 80, 82, 84, 88, 88, 91, 92, 94, 97, 98, 103, 104, 106, 108, 111, 117, 118, 122, 126, 126, 129, 130, 132, 134, 137, 138, 139, 145, 146, 153, 154, 159, 161, 172, 174, 176, 179, 185, 188, 192, 192, 244, 249, 251, 273, 275, 276, 295, 307, 413, 435, 442, 457, 477, 481, 486, 492, 497, 498, 519, 526, 545, 556, 562, 568], "ζ = 1/2": [32, 34, 38, 38, 40, 43, 45, 47, 48, 52, 53, 56, 58, 59, 60, 64, 74, 77, 78, 79, 84, 84, 88, 89, 90, 91, 93, 96, 101, 101, 103, 106, 106, 107, 113, 118, 123, 123, 126, 130, 132, 133, 133, 137, 139, 139, 143, 145, 154, 156, 157, 158, 170, 174, 175, 180, 186, 190, 191, 193, 246, 251, 254, 267, 273, 275, 293, 310, 418, 436, 438, 458, 476, 480, 482, 492, 503, 504, 517, 519, 543, 558, 560, 571]}, "(0, ζ, 0)": {"ζ = 0": [0, 0, 0, 40, 44, 46, 47, 49, 50, 52, 58, 58, 60, 61, 62, 62, 71, 74, 76, 79, 81, 87, 89, 91, 92, 93, 93, 95, 97, 104, 106, 108, 110, 110, 118, 119, 119, 124, 125, 128, 130, 132, 132, 135, 140, 145, 148, 149, 150, 156, 156, 159, 165, 172, 175, 179, 186, 187, 194, 207, 242, 242, 244, 274, 285, 295, 301, 304, 410, 435, 445, 457, 473, 478, 488, 488, 495, 499, 507, 532, 544, 556, 565, 565], "ζ = 1/4*": [19, 22, 34, 40, 43, 45, 46, 50, 51, 52, 56, 57, 59, 61, 63, 64, 71, 75, 78, 80, 81, 81, 86, 90, 92, 95, 95, 97, 100, 102, 102, 106, 109, 113, 116, 120, 121, 124, 126, 126, 127, 128, 132, 137, 141, 142, 147, 152, 153, 154, 156, 160, 161, 170, 178, 180, 187, 190, 194, 204, 242, 243, 249, 268, 291, 296, 299, 304, 413, 429, 446, 456, 474, 481, 484, 492, 497, 501, 507, 526, 548, 557, 563, 563], "ζ = 1/2": [36, 36, 39, 39, 41, 41, 48, 48, 53, 53, 58, 58, 60, 60, 63, 63, 75, 75, 77, 77, 83, 83, 88, 88, 90, 90, 96, 96, 100, 100, 103, 103, 112, 112, 117, 117, 121, 121, 123, 123, 129, 129, 135, 135, 141, 141, 150, 150, 154, 154, 158, 158, 166, 166, 180, 180, 191, 191, 197, 197, 243, 243, 259, 259, 295, 295, 300, 300, 420, 420, 451, 451, 479, 479, 487, 487, 504, 504, 512, 512, 556, 556, 560, 560]}, "(0, 0, ζ)": {"ζ = 0": [0, 0, 0, 40, 44, 46, 47, 49, 51, 52, 58, 58, 60, 61, 61, 62, 72, 73, 74, 79, 82, 86, 87, 91, 92, 92, 93, 94, 97, 104, 106, 108, 110, 110, 119, 119, 120, 125, 128, 129, 129, 132, 132, 135, 138, 145, 146, 151, 151, 154, 159, 165, 172, 175, 177, 179, 181, 187, 194, 195, 243, 243, 243, 274, 274, 291, 295, 301, 410, 435, 448, 457, 475, 478, 486, 488, 495, 499, 527, 532, 546, 553, 556, 565], "ζ = 1/4*": [14, 15, 24, 37, 39, 46, 47, 49, 52, 52, 57, 59, 59, 61, 61, 62, 72, 72, 73, 78, 82, 87, 88, 89, 92, 93, 94, 95, 99, 101, 104, 106, 110, 114, 118, 119, 121, 121, 128, 130, 131, 131, 135, 136, 139, 144, 145, 147, 153, 155, 160, 162, 174, 175, 178, 180, 183, 187, 192, 194, 239, 242, 249, 268, 279, 289, 297, 301, 413, 429, 452, 457, 476, 477, 488, 489, 495, 497, 528, 531, 547, 552, 557, 564], "ζ = 1/2": [27, 27, 28, 28, 40, 40, 50, 50, 53, 53, 56, 56, 60, 60, 61, 61, 71, 71, 75, 75, 84, 84, 88, 88, 91, 91, 97, 97, 99, 99, 104, 104, 112, 112, 118, 118, 121, 121, 128, 128, 131, 131, 139, 139, 141, 141, 143, 143, 155, 155, 160, 160, 175, 175, 179, 179, 187, 187, 191, 191, 240, 240, 259, 259, 284, 284, 299, 299, 420, 420, 456, 456, 476, 476, 490, 490, 495, 495, 529, 529, 550, 550, 561, 561]}}, "density_of_states": {"bin_width_cm-1": 40, "percent_of_modes": [4, 19, 19, 19, 10, 0, 6, 4, 0, 0, 2, 4, 7, 4, 2]}, "mean_frequency_cm-1": 196, "mean_frequency_by_element_cm-1": {"Sr": 116, "Hg": 89, "O": 400, "Cl": 140}, "debye_temperature_of_the_mean_frequency_K": 376, "widest_gap_cm-1": 100, "branch_groups": [{"branches": 60, "range_cm-1": [0, 207], "kinetic_energy_percent": {"Cl": 39, "Hg": 38, "Sr": 20}}, {"branches": 8, "range_cm-1": [239, 310], "kinetic_energy_percent": {"O": 91}}, {"branches": 4, "range_cm-1": [410, 458], "kinetic_energy_percent": {"O": 96}}, {"branches": 8, "range_cm-1": [473, 535], "kinetic_energy_percent": {"O": 94}}, {"branches": 4, "range_cm-1": [543, 578], "kinetic_energy_percent": {"O": 91}}], "zero_point_energy_meV_per_atom": 36.5, "vibrational_free_energy_meV_per_atom": {"50 K": 35, "100 K": 30, "200 K": 8, "298 K": -24, "600 K": -164, "1000 K": -408}, "vibrational_entropy_J_per_K_mol_atoms": {"50 K": 5.9, "100 K": 14.5, "200 K": 27.0, "298 K": 35.6, "600 K": 52.0, "1000 K": 64.5}, "isochoric_heat_capacity_J_per_K_mol_atoms": {"50 K": 9.3, "100 K": 15.4, "200 K": 20.4, "298 K": 22.4, "600 K": 24.2, "1000 K": 24.7}, "isochoric_specific_heat_at_298_K_J_per_g_K": 0.265, "mean_on_site_force_constant_N_per_m": {"Sr": 79, "Hg": 191, "O": 168, "Cl": 45}, "rms_displacement_along_one_axis_at_298_K_Å": {"Sr": 0.109, "Hg": 0.113, "O": 0.113, "Cl": 0.134}, "rms_displacement_along_one_axis_at_0_K_Å": {"Sr": 0.045, "Hg": 0.037, "O": 0.059, "Cl": 0.063}, "rms_displacement_by_axis_at_298_K_Å": {"Sr": {"a": 0.109, "b": 0.103, "c": 0.119}, "Hg": {"a": 0.112, "b": 0.114, "c": 0.111}, "O": {"a": 0.106, "b": 0.116, "c": 0.112}, "Cl": {"a": 0.135, "b": 0.133, "c": 0.127}}}, "structure": {"cell": {"a": 8.297, "b": 7.103, "c": 11.597, "beta": 122.32}, "sites": [["Sr", "4e", 0.1523, 0.1236, 0.3752], ["Hg", "4e", 0.233, 0.5629, 0.6051], ["Hg", "4e", 0.397, 0.6696, 0.3658], ["O", "4e", 0.1522, 0.6827, 0.7288], ["O", "4e", 0.3266, 0.0767, 0.9972], ["Cl", "4e", 0.0924, 0.1777, 0.6273], ["Cl", "4e", 0.4572, 0.6024, 0.1137]], "relaxed_in": "r²SCAN", "starting_structure": "a calculated one from the Materials Project"}, "ground_state": {"method": "r²SCAN", "program": "dft", "energy_above_hull_meV_per_atom": 0, "magnetic_order": "none"}, "notes_on_the_results": {"notes": ["The zone's boundary is listed only where a wave doubles the cell. The softest mode there has 76% of its kinetic energy on Hg and 11% on Sr. Hg moves furthest."]}, "run_times": {"this_property": ["r²SCAN single point, 191 runs: from 16 s (28 atoms, 64 k-points) to 4.7 min (56 atoms, 32 k-points) on 16 vCPUs, summing to 6.1 h.", "r²SCAN DFPT permittivity and Born charges with their ground state (28 atoms, 36 k-points, further k-points of its own for the field's response): 58 s on 16 vCPUs (AMD EPYC 9R45).", "phonopy, phonon spectrum and thermal properties from given force constants (28 atoms): 8 s on 4 vCPUs (AMD EPYC).", "phonopy, phonon density of states from given force constants (28 atoms): 4 s on 4 vCPUs (AMD EPYC).", "phonopy, phonon dispersion from given force constants (28 atoms): 2 s on 4 vCPUs (AMD EPYC).", "Together these used 97 vCPU-hours."]}}